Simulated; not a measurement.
{"formula": "LaPdAu2", "space_group": "Cmcm", "property": "plasma frequency and Fermi velocity", "method": {"name": "r²SCAN", "program": "The DFT code and BoltzTraP2 26.3.1", "known_error": "In our tests on 28 metals, its plasma frequencies missed the measured ones by 13% in the median and were mostly too high, most of all in the magnets Fe and FeSn, at 1.7 and 2.6 times the measured."}, "notes": ["BoltzTraP2 interpolated the bands from 1400 irreducible k-points. The sums over the Fermi surface are at 300 K, without spin–orbit coupling. The plasma frequency is Drude's, unscreened. All electrons are taken to have one mean free path λ, which isn't calculated. Correlations that make electrons heavier are left out."], "structure": {"cell": {"a": 4.397, "b": 10.192, "c": 7.616}, "sites": [["La", "4c", 0, 0.0758, 0.25], ["Pd", "4c", 0, 0.784, 0.25], ["Au", "8f", 0, 0.3682, 0.0559]], "relaxed_in": "r²SCAN", "starting_structure": "a calculated one from the Alexandria database"}, "values": {"plasma_frequency_eV": 3.85, "rms_fermi_velocity_1e5_m_per_s": 5.97, "resistivity_times_mean_free_path_1e-16_ohm_m2": 20.8, "lowest_plasma_frequency_eV": 2.91, "highest_plasma_frequency_eV": 4.33, "resistivity_times_mean_free_path_along_best_axis_1e-16_ohm_m2": 17.3, "resistivity_times_mean_free_path_along_worst_axis_1e-16_ohm_m2": 32.9}, "ground_state": {"method": "r²SCAN", "program": "dft", "energy_above_hull_meV_per_atom": 0, "magnetic_order": "none"}, "notes_on_the_results": {"notes": ["The plasma frequency is 4.33 eV along c, 4.14 along a and 2.91 along b, with a root mean square of 3.85. On their own k-mesh, these sums have 0.34 states per eV and atom at the Fermi level.", "The resistivity times λ is 17.3 × 10⁻¹⁶ Ω m² along c, 17.8 along a and 32.9 along b, with a harmonic mean of 20.8."]}, "run_times": {"this_property": ["r²SCAN single point with band energies (8 atoms, 288 k-points, bands at 90 k-points): 23 s on 4 vCPUs (AMD EPYC).", "r²SCAN single point with band energies, 7 runs (8 atoms, 288 k-points): from 14 s (bands at 228 k-points) to 21 s (bands at 700 k-points) on 16 vCPUs (AMD EPYC), summing to 2.1 min.", "BoltzTraP2, band interpolation and Boltzmann transport, 4 runs (8 atoms, 6 bands): from 5 s (90 irreducible k-points) to 11 s (1,400 irreducible k-points) on 4 vCPUs (AMD EPYC), summing to 29 s.", "Together these used 38 vCPU-minutes."]}}